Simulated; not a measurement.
{"formula": "CuZn2InS4", "space_group": "I-42m", "property": "self-trapping of a carrier as a small polaron", "of": {"carrier": "hole"}, "method": {"name": "r²SCAN supercell at one k-point, searched from several distortions in PBEsol, with the carrier's self-interaction avoided by taking its energy from an orbital of the distorted, neutral cell and its forces from a run with a twentieth of it", "program": "VASP 6.6.1, with our DFT code for the permittivities", "known_error": "In 34 cases in oxides and halides, of which only three were free holes, it agreed with measurement on whether a carrier traps itself."}, "notes": ["A starting distortion around a single atom was calculated for Cu and S, and for no other element.", "The remaining notes are on the crystal's structure and ground state.", "r²SCAN puts Cu's and Ag's filled d levels too high, so such a compound's gap is typically 0.6 to 1.1 eV too narrow, and can close."], "structure": {"cell": {"a": 5.454, "c": 10.958}, "sites": [["Cu", "2a", 0, 0, 0], ["Zn", "4d", 0, 0.5, 0.25], ["In", "2b", 0, 0, 0.5], ["S", "8i", 0.2362, 0.2362, 0.1286]], "relaxed_in": "r²SCAN", "starting_structure": "a calculated one from the Materials Project"}, "values": {"trapping_energy_eV": 0.0}, "ground_state": {"method": "r²SCAN", "program": "our DFT code", "energy_above_hull_meV_per_atom": 5, "magnetic_order": "none"}, "notes_on_the_results": {"notes": ["The supercell has 48 atoms, and its images lie 10.2 Å apart. In that cell, at one mean-value k-point, away from Γ, VASP relaxed four starting distortions with PBEsol, in which none bound the hole, and then the likeliest of them with r²SCAN. In r²SCAN, at that k-point, the undistorted cell's highest filled orbital is 69% on Cu and 27% on S, counting only what lies within spheres about the atoms.", "No self-trapped hole was found. From the likeliest starting structure it spread too far to count as localised in both functionals, even when the forces that it exerts on the atoms were artificially increased. So the trapping energy is given as 0. A large polaron, wider than the cell, isn't ruled out."]}, "run_times": {"this_property": ["Our DFT code, r²SCAN single point (8 atoms, 75 k-points): 5 s on 4 vCPUs (Intel Xeon 6975P-C).", "Our DFT code, r²SCAN DFPT Γ-point phonons, permittivity and Born charges with their ground state (8 atoms, 147 k-points, further k-points of its own for the field's response): 79 s on 4 vCPUs (Intel Xeon 6975P-C).", "pydefect, finite-size charge corrections: 4 s on 4 vCPUs (AMD EPYC)."]}}